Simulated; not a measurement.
{"material": "amorphous SiO₂/largely crystalline HfO₂ with an oxide layer of 50% In and 50% Nb, at 10.9×10¹⁴ cations/cm²", "family": "thinner and thicker dipole layers between amorphous silica and largely crystalline hafnia", "design": {"dopant": "Nb", "codopant": "In", "share": 50, "cations": 12}, "added_cations_1e14_per_cm2": {"In": 5.44, "Nb": 5.44}, "method": "Learned potentials made this structure. NEP89 quenched the two films, and PET-MAD relaxed them, and then, with every mass set to 25 u, melted the middle of the stack at 5000 K, held it at 3200 K for 4.5 ps, cooled it to 1400 K in 9 ps and then to 100 K, and relaxed it. r²SCAN at 500 eV (PAW, Γ point, dipole correction) then relaxed it for up to 12 steps, towards 0.12 eV/Å. Atoms tagged 0 stayed where the potentials put them, and those tagged 2 moved as one body. The undoped stacks' and crystalline oxides' values were calculated beforehand in the DFT code, with the same PAW files. A threshold shift is the vacuum step of a blank, which is the same stack with a layer of HfO₂, less this stack's. The blank's layer has as many cations as this one. What HSE06 adds to the blank is taken from a blank with eight. No cell was tested for whether bonds still join the silica to the hafnia.", "check_against_measurements": "At this dose the method failed its check. With La, Al and Y, mean shifts from the blank were 0.37 V off, where predicting no shift gives 0.29, though the three came out in the measured order. From the stack with no layer, which wasn't the check's zero, they were 0.20 V off. The measured values were interpolated or scaled from other doses, and the other elements and quantities are unchecked at this one. No measured shift was compared for In. No measured shift was compared for Nb.", "limits": "There is no silicon channel, gate metal or fixed charge, and the layer was put at the interface by hand. The potentials have no explicit long-range electrostatics. PET-MAD's energies favour large dipoles more than r²SCAN's do, so it probably exaggerates differences between layers. The slab's free faces can set its gap. The melt's height is fixed by an assumed volume for each oxide, which the added thickness mostly repeats.", "note": "This is one small glass. Its step scatters from glass to glass by 0.6 to 1.2 V, depending on the layer, so only the mean of many is a prediction. A state's shares are as the DFT code divides it among the atoms, and another division would give other shares.", "zero_of_the_shifts": "The blank only adds HfO₂ to HfO₂, which should shift nothing, yet its vacuum step lies 0.41 ± 0.05 V from that of the stack with no layer, for an unknown cause. So the zero of these shifts is unsure by about that much, and those from the blank were mostly more negative than the measured ones. This layer's mean shift is negative from the blank and positive from the stack with no layer, so the calculation doesn't show which way it moves a threshold.", "threshold_shift_of_all_cells_V": {"mean": -0.185, "standard_error": 0.071, "cells": 127, "mean_from_the_stack_with_no_layer": 0.226}, "r2SCAN": {"vacuum_step_hafnia_less_silica_eV": -1.225, "slab_gap_eV": 2.782, "highest_filled_state_shares": {"Si": 0.0, "O": 0.95, "Hf": 0.03, "In": 0.0, "Nb": 0.01}, "lowest_empty_state_shares": {"Si": 0.02, "O": 0.51, "Hf": 0.01, "In": 0.37, "Nb": 0.09}, "threshold_shift_V": -0.851, "largest_force_left_eV_per_angstrom": 0.07, "dopants": {"In": {"effective_coordination_number": 4.51, "oxygen_bond_angstrom": 2.093, "share_of_its_oxygens_on_Si": 0.4, "share_of_its_oxygens_on_Hf": 0.05}, "Nb": {"effective_coordination_number": 4.9, "oxygen_bond_angstrom": 1.934, "share_of_its_oxygens_on_Si": 0.12, "share_of_its_oxygens_on_Hf": 0.46}}, "Si_O_Si_bridges": 42, "oxygens_on_one_Si": 12, "O_O_bonds": 0}, "structure_from_the_learned_potentials": {"cell_angstrom": [10.5, 10.5, 31.0], "elements": "Si Si Si O O Si O Si O O O O O Si O Si O Si O O O Si O O Si O O O O O Si Si Si O Si Si O Si O O O O Si O Si O O O O O Si Si O O O Si Si O O O Si O O Si O O O O O O O O Hf O O O Hf O O O O O O O O O O O Hf Hf O O O O Hf O Hf Hf Hf Hf Hf O O O O Hf O Hf O Hf Hf O O O O Hf O O Hf O Hf Hf Hf O O Hf Hf O Hf Hf O O O O Hf O O O O O O O O O O In O O O O Nb O O O O Nb O Nb Nb O O In O O In O Nb Nb O O O O O O In O O In O In", "tags": "100000100111101010100010000011111100110000011010001111111110111101101000122212212212222111111221112121211212122211211122211221112212212111221221111111111111111111111111111111111111", "positions_angstrom": [[4.502, 7.652, 11.423], [4.351, 6.326, 8.903], [2.448, 8.462, 8.054], [2.838, 4.144, 6.214], [7.627, 9.33, 5.356], [5.653, 1.527, 7.803], [5.151, 0.751, 9.131], [7.677, 0.293, 6.05], [6.146, 0.677, 6.484], [10.216, 4.593, 12.927], [8.343, 7.546, 12.448], [3.87, 6.513, 10.426], [3.651, 7.801, 12.739], [7.079, 5.138, 6.156], [5.138, 9.686, 16.108], [1.261, 4.443, 6.464], [1.725, 3.216, 10.392], [0.442, 7.311, 6.404], [4.555, 9.129, 10.68], [1.574, 8.473, 6.67], [0.241, 3.421, 5.662], [9.214, 2.897, 5.979], [7.772, 4.935, 11.983], [8.537, 1.519, 5.32], [8.112, 7.9, 5.986], [5.745, 7.101, 8.744], [7.882, 7.853, 7.607], [10.353, 6.924, 7.855], [9.748, 4.005, 10.337], [0.498, 1.063, 11.54], [0.332, 7.266, 9.429], [9.379, 1.113, 11.321], [7.451, 6.479, 11.596], [0.908, 5.913, 10.11], [7.291, 6.694, 8.596], [4.309, 4.074, 6.892], [8.68, 4.432, 15.399], [7.767, 6.996, 16.788], [3.362, 9.729, 8.402], [4.557, 2.524, 7.205], [8.149, 4.062, 5.595], [8.451, 0.153, 7.468], [8.473, 1.536, 8.337], [9.94, 8.089, 10.516], [3.986, 10.344, 9.765], [7.405, 5.312, 7.748], [1.487, 8.383, 9.33], [3.285, 7.091, 7.968], [7.002, 2.208, 8.406], [9.685, 7.836, 5.552], [4.737, 6.639, 17.119], [9.147, 4.017, 11.892], [7.936, 6.569, 10.039], [1.668, 6.325, 14.243], [8.789, 2.403, 12.118], [9.428, 8.638, 11.932], [1.911, 1.856, 11.292], [9.085, 1.196, 9.76], [8.855, 10.158, 11.821], [4.376, 4.826, 8.327], [2.944, 5.6, 15.012], [5.96, 7.025, 11.775], [2.305, 2.125, 12.866], [0.718, 4.339, 9.7], [0.984, 4.418, 8.083], [2.965, 0.823, 10.6], [6.869, 8.142, 19.182], [9.368, 2.627, 7.577], [4.517, 7.995, 18.055], [7.318, 6.586, 5.422], [1.026, 5.926, 5.826], [5.529, 4.662, 5.967], [1.296, 9.945, 21.494], [3.823, 6.458, 23.858], [6.31, 1.212, 25.617], [3.823, 9.958, 23.86], [6.343, 2.809, 21.555], [6.352, 6.458, 23.66], [1.105, 6.454, 23.681], [5.549, 4.64, 22.063], [6.309, 4.71, 25.614], [3.51, 1.204, 25.678], [5.12, 1.118, 21.912], [8.75, 8.206, 25.68], [1.064, 4.705, 25.637], [6.31, 8.215, 25.61], [9.079, 2.951, 23.866], [4.913, 2.941, 20.028], [6.752, 9.868, 21.574], [3.895, 8.145, 20.288], [7.58, 8.638, 16.82], [0.02, 4.814, 22.11], [2.479, 8.028, 21.755], [6.352, 9.965, 23.656], [2.362, 6.455, 25.261], [4.33, 5.283, 17.866], [1.159, 6.46, 21.439], [9.002, 4.58, 19.296], [10.197, 1.203, 24.16], [9.124, 1.354, 20.435], [7.603, 9.956, 25.245], [2.787, 9.841, 20.104], [1.106, 9.956, 23.68], [2.424, 4.698, 21.157], [2.766, 1.945, 15.726], [2.361, 2.954, 25.26], [10.428, 1.211, 22.058], [10.194, 4.703, 24.163], [8.297, 9.975, 20.204], [7.602, 6.456, 25.247], [2.361, 9.955, 25.261], [9.079, 9.954, 23.864], [7.711, 8.085, 21.808], [10.462, 8.263, 21.722], [6.354, 2.954, 23.658], [1.157, 3.105, 21.562], [5.384, 9.916, 20.006], [4.316, 0.487, 18.157], [7.602, 2.952, 25.247], [3.51, 8.205, 25.677], [4.941, 4.708, 24.141], [3.868, 4.64, 19.67], [6.369, 6.491, 21.586], [1.107, 2.95, 23.678], [3.825, 2.957, 23.862], [8.696, 7.836, 19.975], [3.981, 1.038, 20.081], [10.445, 8.688, 13.233], [4.94, 8.209, 24.139], [4.942, 1.208, 24.14], [0.282, 0.054, 19.86], [1.066, 8.207, 25.638], [8.748, 4.702, 25.678], [2.373, 6.816, 19.46], [10.195, 8.206, 24.163], [7.903, 3.15, 20.383], [2.4, 1.52, 21.274], [7.864, 3.707, 17.902], [1.066, 1.207, 25.638], [8.752, 1.202, 25.679], [8.748, 6.979, 15.407], [9.08, 6.455, 23.868], [3.509, 4.707, 25.676], [10.405, 6.374, 19.754], [2.322, 9.993, 14.655], [1.091, 1.117, 14.516], [6.845, 0.504, 17.369], [1.77, 8.961, 17.515], [3.951, 4.797, 14.05], [1.487, 1.117, 17.636], [1.588, 3.096, 17.119], [5.281, 1.446, 14.237], [0.131, 2.514, 15.611], [3.687, 6.776, 15.853], [10.256, 10.258, 15.911], [0.006, 10.476, 17.886], [10.366, 3.07, 20.082], [0.98, 7.379, 18.162], [6.412, 0.485, 15.323], [7.649, 1.191, 21.882], [10.451, 3.89, 17.657], [3.824, 2.816, 14.158], [8.521, 6.343, 18.057], [2.204, 4.49, 15.964], [3.144, 10.368, 16.594], [2.564, 3.358, 18.665], [6.012, 9.521, 18.035], [8.815, 3.007, 16.476], [9.94, 8.6, 18.412], [6.251, 6.458, 16.558], [7.95, 5.861, 20.553], [7.751, 1.87, 15.458], [7.371, 9.92, 14.202], [0.643, 6.439, 16.711], [1.976, 8.285, 13.642], [4.855, 6.322, 20.273], [5.172, 8.252, 21.974], [10.241, 5.576, 14.755], [9.258, 1.291, 18.167], [8.961, 8.972, 15.025]]}, "structure_after_r2SCAN": {"cell_angstrom": [10.5, 10.5, 31.0], "elements": "Si Si Si O O Si O Si O O O O O Si O Si O Si O O O Si O O Si O O O O O Si Si Si O Si Si O Si O O O O Si O Si O O O O O Si Si O O O Si Si O O O Si O O Si O O O O O O O O Hf O O O Hf O O O O O O O O O O O Hf Hf O O O O Hf O Hf Hf Hf Hf Hf O O O O Hf O Hf O Hf Hf O O O O Hf O O Hf O Hf Hf Hf O O Hf Hf O Hf Hf O O O O Hf O O O O O O O O O O In O O O O Nb O O O O Nb O Nb Nb O O In O O In O Nb Nb O O O O O O In O O In O In", "tags": "100000100111101010100010000011111100110000011010001111111110111101101000122212212212222111111221112121211212122211211122211221112212212111221221111111111111111111111111111111111111", "positions_angstrom": [[4.54, 7.639, 11.413], [4.351, 6.326, 8.903], [2.448, 8.462, 8.054], [2.838, 4.144, 6.214], [7.627, 9.33, 5.356], [5.653, 1.527, 7.803], [5.162, 0.744, 9.128], [7.677, 0.293, 6.05], [6.146, 0.677, 6.484], [10.255, 4.547, 12.824], [8.398, 7.51, 12.403], [3.882, 6.502, 10.43], [3.744, 7.79, 12.759], [7.079, 5.138, 6.156], [5.189, 9.596, 15.94], [1.261, 4.443, 6.464], [1.706, 3.203, 10.352], [0.442, 7.311, 6.404], [4.569, 9.117, 10.665], [1.574, 8.473, 6.67], [0.241, 3.421, 5.662], [9.214, 2.897, 5.979], [7.773, 4.903, 11.963], [8.537, 1.519, 5.32], [8.112, 7.9, 5.986], [5.745, 7.101, 8.744], [7.882, 7.853, 7.607], [10.353, 6.924, 7.855], [9.715, 3.968, 10.278], [0.502, 1.073, 11.555], [0.331, 7.256, 9.415], [9.383, 1.1, 11.304], [7.483, 6.45, 11.574], [0.866, 5.9, 10.12], [7.291, 6.694, 8.596], [4.309, 4.074, 6.892], [8.665, 4.307, 15.179], [7.8, 6.911, 16.621], [3.362, 9.729, 8.402], [4.557, 2.524, 7.205], [8.149, 4.062, 5.595], [8.451, 0.153, 7.468], [8.473, 1.536, 8.337], [9.906, 8.119, 10.427], [3.997, 10.333, 9.758], [7.405, 5.312, 7.748], [1.512, 8.349, 9.344], [3.285, 7.091, 7.968], [7.002, 2.208, 8.406], [9.685, 7.836, 5.552], [4.781, 6.558, 16.945], [9.14, 3.982, 11.841], [7.964, 6.533, 10.018], [1.71, 6.228, 14.079], [8.764, 2.381, 12.081], [9.442, 8.629, 11.866], [1.921, 1.852, 11.248], [9.119, 1.18, 9.738], [8.862, 10.144, 11.787], [4.376, 4.826, 8.327], [3.004, 5.532, 14.837], [6.002, 7.013, 11.736], [2.371, 2.116, 12.791], [0.694, 4.329, 9.689], [0.984, 4.418, 8.083], [2.945, 0.804, 10.545], [6.897, 8.031, 19.037], [9.368, 2.627, 7.577], [4.568, 7.913, 17.878], [7.318, 6.586, 5.422], [1.026, 5.926, 5.826], [5.529, 4.662, 5.967], [1.362, 9.861, 21.308], [3.892, 6.376, 23.653], [6.379, 1.13, 25.412], [3.892, 9.876, 23.655], [6.411, 2.722, 21.357], [6.421, 6.376, 23.456], [1.174, 6.372, 23.476], [5.604, 4.554, 21.841], [6.378, 4.627, 25.41], [3.579, 1.122, 25.473], [5.184, 1.041, 21.72], [8.819, 8.124, 25.476], [1.133, 4.623, 25.433], [6.379, 8.132, 25.406], [9.148, 2.869, 23.661], [5.008, 2.842, 19.816], [6.826, 9.775, 21.378], [3.952, 8.062, 20.105], [7.618, 8.557, 16.674], [0.078, 4.733, 21.898], [2.547, 7.931, 21.58], [6.421, 9.883, 23.452], [2.43, 6.373, 25.056], [4.399, 5.202, 17.705], [1.22, 6.375, 21.244], [9.062, 4.486, 19.102], [10.266, 1.121, 23.956], [9.184, 1.269, 20.241], [7.672, 9.874, 25.04], [2.866, 9.767, 19.952], [1.175, 9.874, 23.475], [2.486, 4.624, 20.957], [2.838, 1.866, 15.587], [2.43, 2.872, 25.056], [10.495, 1.127, 21.852], [10.263, 4.621, 23.958], [8.355, 9.888, 19.992], [7.671, 6.374, 25.043], [2.43, 9.873, 25.056], [9.148, 9.872, 23.659], [7.786, 8.001, 21.624], [10.524, 8.187, 21.505], [6.423, 2.872, 23.453], [1.22, 3.028, 21.358], [5.459, 9.862, 19.814], [4.351, 0.397, 17.984], [7.671, 2.87, 25.042], [3.579, 8.123, 25.472], [5.01, 4.626, 23.937], [3.961, 4.536, 19.509], [6.435, 6.413, 21.378], [1.176, 2.867, 23.474], [3.894, 2.874, 23.657], [8.752, 7.75, 19.785], [4.042, 0.961, 19.9], [10.501, 8.67, 13.122], [5.009, 8.127, 23.934], [5.011, 1.126, 23.936], [0.355, -0.046, 19.669], [1.135, 8.125, 25.433], [8.817, 4.62, 25.474], [2.417, 6.758, 19.27], [10.264, 8.124, 23.958], [7.976, 3.068, 20.197], [2.466, 1.454, 21.082], [7.932, 3.609, 17.709], [1.135, 1.125, 25.433], [8.821, 1.12, 25.475], [8.791, 6.898, 15.259], [9.149, 6.373, 23.664], [3.578, 4.625, 25.471], [10.463, 6.298, 19.552], [2.372, 9.932, 14.503], [1.139, 1.047, 14.356], [6.868, 0.432, 17.223], [1.815, 8.89, 17.349], [4.025, 4.758, 13.87], [1.543, 1.046, 17.458], [1.66, 3.018, 16.952], [5.375, 1.422, 14.11], [0.218, 2.484, 15.422], [3.717, 6.714, 15.696], [10.304, 10.186, 15.742], [0.069, 10.388, 17.716], [10.437, 2.973, 19.875], [1.03, 7.296, 17.978], [6.465, 0.39, 15.161], [7.713, 1.104, 21.679], [10.506, 3.818, 17.466], [3.908, 2.782, 14.064], [8.556, 6.248, 17.874], [2.314, 4.408, 15.811], [3.2, 10.284, 16.419], [2.623, 3.286, 18.509], [6.058, 9.438, 17.872], [8.891, 2.909, 16.283], [9.986, 8.506, 18.207], [6.287, 6.382, 16.36], [8.009, 5.776, 20.356], [7.934, 1.642, 15.304], [7.351, 9.772, 14.035], [0.698, 6.336, 16.532], [1.999, 8.201, 13.564], [4.897, 6.241, 20.092], [5.244, 8.183, 21.77], [10.284, 5.471, 14.672], [9.321, 1.205, 17.986], [8.977, 8.906, 14.889]]}, "run_times": ["melt and quench of 2 cells with the learned potential PET-MAD, 64 runs (180 atoms): 2,372 to 5,645 s each on 4 vCPUs (AMD EPYC, Intel Xeon).", "r²SCAN relaxation, 128 runs (180 atoms): 135 to 1,018 s each on 16 vCPUs (AMD EPYC, Intel Xeon).", "HSE06 single point, 4 runs (180 atoms): 771 to 895 s each on 16 vCPUs (AMD EPYC)."]}